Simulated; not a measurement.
{"formula": "Sr2DyRuO6", "space_group": "P2_1/c", "property": "lattice thermal conductivity", "of": {"temperature_K": 300}, "method": {"name": "the phonons' Boltzmann equation with three-phonon, four-phonon and isotope scattering but none by spins, and wave-like tunnelling between branches, on forces from r²SCAN", "program": "Our DFT code, phono3py 4.13 and FourPhonon 1.3, with our own scripts for the force constants", "known_error": "In our test of r²SCAN near 300 K on 44 crystals that are bonded in three dimensions, it lay typically 13% above single crystals' measured values and 50% above polycrystals', and one in ten was off by a factor of 2. None of those was a metal or a magnet, or held hydrogen."}, "notes": ["The crystal is taken as perfectly ordered, and any mixing of its elements on one kind of site, as in a solid solution, would usually lower the conductivity, and greatly if their masses differ widely.", "The conductivity is a mean over directions, for the perfect lattice as it is at 0 K, whether or not that survives to this temperature.", "The force constants were fitted to the forces in 70 randomly displaced supercells, with Born charges found by perturbation theory in our DFT code with PBEsol+U, on the crystal as relaxed in that, with a U of 3.5 eV on Ru.", "The forces are those of the antiferromagnetic state that was calculated, at 0 K. Heat that the spins carry is left out, and so is their scattering of phonons. That scattering would lower the lattice's part, above all where the spins are disordered. In our test at 300 K, MnF₂, MnO and MnTe, and NiO and Fe₂O₃ with a U, came out at 0.7 to 1.4 times their measured conductivities, but Cr₂O₃ at 3.4 times.", "The strongest bonds set the cubic forces' share, which says little of a loosely held atom.", "The carriers' medians are weighted by the heat that each mode carries, and that of the free path needn't be the product of the other two. These medians follow whichever modes still carry the heat, so more scattering can raise them.", "Branches are counted from the lowest at each wavevector.", "The phonons' mesh has 405 wavevectors, and a listed mode's share of the heat is that of all its equivalent wavevectors together. The modes nearest Γ also stand for the longer waves that the mesh misses, so their shares, and those of the lowest frequencies, depend on the mesh.", "Tunnelling between branches is in the conductivity, and is left out of the shares of the heat and of the medians.", "The 4f levels of Dy, which scatter phonons and hold heat in a real crystal, are left out.", "An element's sites are numbered in the order in which the structure lists them.", "The heat capacity and the diffusivity too are the vibrations' alone.", "Wavevectors q are in the reciprocal axes of the conventional cell.", "Our tests of these vibrations against measurement had no crystal with a partly filled 4f shell in the core.", "The remaining notes are on the crystal's structure and ground state.", "Dy is calculated as trivalent, with its 4f electrons held in the core, so their moment and levels are left out. Its PAW file is pslibrary's, regenerated with an added f projector that was set by agreement with VASP.", "r²SCAN can choose the wrong magnetic order, or give one to a crystal that really has none."], "caution": "The crystal's structure or ground state is in some doubt; see the notes after the results.", "values": {"conductivity_W_per_m_K": 3.2, "conductivity_by_axis_W_per_m_K": {"a": 3.0, "b": 3.1, "c": 3.2}, "principal_conductivities_W_per_m_K": [3.0, 3.1, 3.4], "isotopically_pure_conductivity_W_per_m_K": 3.2, "conductivity_in_100_nm_grains_W_per_m_K": 2.4, "conductivity_by_axis_within_one_100_nm_grain_W_per_m_K": {"a": 2.3, "b": 2.3, "c": 2.4}, "frequency_below_which_heat_is_carried_in_100_nm_grains_cm-1": {"50%": 70, "90%": 199}, "percent_of_heat_by_the_lowest_three_branches_in_100_nm_grains": 55, "lattice_thermal_diffusivity_mm2_per_s": 1.3, "isochoric_heat_capacity_MJ_per_m3_K": 2.47, "heat_carriers": {"median_free_path_nm": 25, "median_speed_km_per_s": 2.8, "median_lifetime_ps": 8.1, "percent_of_heat_capacity_that_carries_half_the_heat": 0.54}, "frequency_below_which_heat_is_carried_cm-1": {"50%": 60, "90%": 165}, "percent_of_heat_by_frequency_cm-1": {"0 to 50": 41, "50 to 100": 31, "100 to 150": 14, "150 to 200": 7, "200 to 250": 2, "250 to 300": 1, "over 300": 4}, "percent_of_heat_by_branch": {"1": 22, "2": 20, "3": 24, "4": 2, "5": 3, "6": 1, "7 to 60": 28}, "modes_that_carry_the_most_heat": [{"branch": 3, "at": "q = (1/9, 0, −1/5)", "equivalent_wavevectors": 2, "frequency_cm-1": 44, "speed_km_per_s": 5.7, "lifetime_ps": 22, "percent_of_heat": 3.5}, {"branch": 3, "at": "q = (0, 1/9, 0)", "equivalent_wavevectors": 2, "frequency_cm-1": 37, "speed_km_per_s": 5.7, "lifetime_ps": 24, "percent_of_heat": 3.4}, {"branch": 3, "at": "q = (1/9, 0, 0)", "equivalent_wavevectors": 2, "frequency_cm-1": 45, "speed_km_per_s": 5.5, "lifetime_ps": 20, "percent_of_heat": 3.2}, {"branch": 3, "at": "q = (1/9, 1/9, −1/5)", "equivalent_wavevectors": 4, "frequency_cm-1": 60, "speed_km_per_s": 5.7, "lifetime_ps": 11, "percent_of_heat": 3.0}, {"branch": 3, "at": "q = (0, 0, 1/5)", "equivalent_wavevectors": 2, "frequency_cm-1": 52, "speed_km_per_s": 6.1, "lifetime_ps": 15, "percent_of_heat": 3.0}, {"branch": 3, "at": "q = (0, 1/9, 1/5)", "equivalent_wavevectors": 4, "frequency_cm-1": 62, "speed_km_per_s": 5.7, "lifetime_ps": 11, "percent_of_heat": 3.0}, {"branch": 3, "at": "q = (1/9, 1/9, 0)", "equivalent_wavevectors": 4, "frequency_cm-1": 63, "speed_km_per_s": 5.7, "lifetime_ps": 8.6, "percent_of_heat": 2.4}, {"branch": 2, "at": "q = (0, 1/9, 0)", "equivalent_wavevectors": 2, "frequency_cm-1": 24, "speed_km_per_s": 3.7, "lifetime_ps": 37, "percent_of_heat": 2.2}], "heat_capacity_weighted_anharmonic_linewidth_percent_of_frequency": 2.8, "cubic_forces_at_classical_thermal_displacements_percent_of_harmonic": 15, "four_phonon_percent_of_heat_carrying_phonons_scattering": 9, "tunnelling_percent_of_conductivity": 13}, "structure": {"cell": {"a": 5.767, "b": 5.808, "c": 9.972, "beta": 124.99}, "sites": [["Sr", "4e", 0.2583, 0.0336, 0.7508], ["Dy", "2a", 0, 0, 0], ["Ru", "2d", 0.5, 0, 0.5], ["O", "4e", 0.1945, 0.0174, 0.2667], ["O", "4e", 0.2693, 0.6998, 0.0375], ["O", "4e", 0.3423, 0.2301, 0.0392]], "relaxed_in": "r²SCAN", "starting_structure": "a calculated one from the Materials Project"}, "ground_state": {"method": "r²SCAN", "program": "our DFT code", "energy_above_hull_meV_per_atom": 0, "magnetic_order_without_4f_moments": "antiferromagnetic"}, "notes_on_the_results": {"notes": ["The direction of the lowest principal value lies 17° from a.", "The conductivity would be 9% higher without four-phonon scattering, and unchanged in the relaxation-time approximation.", "Our own correction for the longest sound waves, which phono3py's mesh samples poorly, gives 15% of the conductivity.", "The grains' walls are taken to scatter every phonon. The conductivity in grains includes 0.40 W/(m K) of tunnelling, which was calculated again with the walls' scattering added to the modes' widths. The values by axis within one grain include tunnelling.", "Tunnelling isn't calculated again for the mean values without four-phonon scattering and with one isotope of each element, but is held at 0.40 W/(m K).", "By the fitted force constants, the lowest optical mode at Γ is 83 cm⁻¹, with 44% of its kinetic energy on Sr, 36% on Dy and 11% on O; and the lowest mode of the waves that double the cell, at q = (1/2, 0, 0), is 57 cm⁻¹, with 45% of its kinetic energy on Sr, 31% on Dy and 24% on O (14% on O1). A mode can be low because its atoms are heavy, so these shares needn't show which atom is held most loosely.", "A separate calculation of its harmonic spectrum, by frozen waves, found no imaginary mode at its own wavevectors.", "The remaining notes are on the crystal's structure and ground state.", "Without a U, the gap in r²SCAN of a compound with moments on an open d shell can be several times too narrow.", "The ground state leaves out spin–orbit coupling, which is strong on Ru, and can change or remove the moments, and with them the order and any gap."]}, "run_times": {"this_property": ["Drawing of randomly displaced supercells: 2 s on 4 vCPUs (AMD EPYC).", "Our DFT code, r²SCAN single point, 74 runs (spin-polarised): from 16 s (60 atoms, 6 k-points) to 81 s (100 atoms, 12 k-points) on 16 vCPUs, summing to 50 min.", "Our DFT code, PBEsol+U single point (20 atoms, 36 k-points, spin-polarised): 30 s on 4 vCPUs (AMD EPYC).", "Our DFT code, PBEsol+U single point (20 atoms, 150 k-points, spin-polarised): 30 s on 16 vCPUs (AMD EPYC).", "Our DFT code, PBEsol+U relaxation (20 atoms, 36 k-points, spin-polarised, 6 steps): 47 s on 16 vCPUs (AMD EPYC).", "Our DFT code, PBEsol+U single point with band energies, 2 runs (20 atoms, 150 k-points, spin-polarised): 42 s (bands at 29 k-points) and 65 s (bands at 147 k-points) on 16 vCPUs (AMD EPYC).", "Our DFT code, PBEsol+U DFPT permittivity and Born charges with their ground state (20 atoms, 96 k-points, 384-point k-mesh for the field's response in a reduced basis, spin-polarised): 7.3 min on 32 vCPUs (AMD EPYC).", "phono3py and FourPhonon, phonon Boltzmann transport with three-phonon scattering and randomly sampled four-phonon processes, after a fit of force constants to given forces (20 atoms, 405 three-phonon q-points): 6.3 min on 16 vCPUs (AMD EPYC).", "Together these used 20 vCPU-hours."]}}